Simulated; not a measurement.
{"formula": "RbPbCo2Cl8", "space_group": "R-3", "property": "orbital make-up of the electronic states", "method": {"name": "r²SCAN+U+rVV10 (U = 2.3 eV on Co), with Löwdin's projections of the states", "program": "our DFT code", "known_error": "In our tests on eleven compounds of Cr to Ni, VASP's U, which acts on other orbitals than our DFT code's, gave the d states 1 to 9 points more of the valence edge, in one made the lowest empty state another band's, and moved the d states' centre up by up to 0.4 eV and the anion's p down by up to 0.6 in the five where those were compared, while another choice of orbitals often changes a share by 10 to 60% of itself."}, "notes": ["Our DFT code projects the states on free atoms' orbitals, made orthogonal by Löwdin's method, and our own script averages over energy, so counts and shares are approximate.", "A shell's centre is the mean energy of the middle 80% of its filled states, over all its element's atoms, and its marks are the means around their 10% and 90% points. Its count includes its share of the bonds, so a formally empty shell has one too.", "Energies are from the Fermi level, and states are counted down to −12 eV, or −17 for Rb 4p, Pb 6s, Pb 6p and Cl 3p. A shell may have gaps between its marks, so its centre is a mean and needn't be a level. Weight in a distant band can pull a mark far out, and the centre too.", "The U lowers the filled states of the shell that it acts on and raises the empty ones, so these figures depend on its size.", "Densities of states are of both spins, and are converged to about 5%, except beside narrow peaks and in dips. Those at the Fermi level are averaged over about 0.1 eV, so beside a steep edge they take in its tail.", "The empty d shell of Rb isn't projected on, though those of Ca, Sr and Ba are. So the other atoms' figures take in part of that weight, and can read up to about a fifth higher than they would beside one of those three.", "The rest of the states lies in shells that aren't named, such as most elements' outer s, or in no orbital, as between the atoms. Most metals' empty p shells aren't projected on, so their neighbours' counts and shares take in part of that weight.", "These states are calculated without spin–orbit coupling, which would split Pb 6p and Rb 4p.", "The remaining notes are on the crystal's structure and ground state.", "r²SCAN+U+rVV10 can choose the wrong magnetic order, or give one to a crystal that really has none."], "caution": "The crystal's structure or ground state is in some doubt; see the notes after the results.", "structure": {"cell": {"a": 6.416, "c": 27.098}, "sites": [["Rb", "3a", 0, 0, 0], ["Pb", "3b", 0, 0, 0.5], ["Co", "6c", 0, 0, 0.2527], ["Cl", "6c", 0, 0, 0.3338], ["Cl", "18f", -0.0142, 0.3495, 0.4414]], "relaxed_in": "r²SCAN+U+rVV10 (U = 2.3 eV on Co)", "starting_structure": "a calculated one from the Alexandria database"}, "values": {"filled_shells": {"Rb 4p": {"electrons_per_atom": 6.0, "centre_eV": -9.09, "lower_mark_eV": -9.1, "upper_mark_eV": -9.1}, "Pb 6s": {"electrons_per_atom": 1.8, "centre_eV": -6.32, "lower_mark_eV": -8.9, "upper_mark_eV": -0.5}, "Pb 6p": {"electrons_per_atom": 1.3, "centre_eV": null, "lower_mark_eV": null, "upper_mark_eV": -1.8}, "Co 3d": {"electrons_per_atom": 7.2, "centre_eV": -3.27, "lower_mark_eV": -5.0, "upper_mark_eV": -0.6}, "Cl 3p": {"electrons_per_atom": 5.5, "centre_eV": -2.01, "lower_mark_eV": -4.0, "upper_mark_eV": -0.6}}, "states_at_the_fermi_level_per_eV_per_atom": 0.42, "mean_states_per_eV_per_atom_in_ranges_from_the_fermi_level": {"−1.5 to 0 eV": 1.15, "−0.3 to 0 eV": 0.67, "0 to 0.3 eV": 0.28, "0 to 1.5 eV": 0.056}, "shares_at_the_fermi_level_percent": {"Cl 3p": 70, "Co 3d": 15, "Pb 6s": 14, "the rest": 1}, "states_at_the_fermi_level_per_eV_per_atom_of_its_element": {"Pb 6s": 0.71, "Pb 6p": 0.007, "Co 3d": 0.37, "Cl 3p": 0.44}}, "ground_state": {"method": "r²SCAN+U+rVV10", "program": "our DFT code", "energy_above_hull_meV_per_atom": 99, "magnetic_order": "ferromagnetic", "kind_of_order_is_decided_in_this_method": false}, "notes_on_the_results": {"notes": ["Part of Pb 6p lies far down, among the s bands, which pull its lower mark down to −14.6 eV, and can pull its centre too, which comes out at −5.46 eV, so neither is given as a value.", "Within 1.5 eV of the Fermi level the density of states, per eV and atom and averaged over about 0.1 eV, is highest (1.69) at −1.30 eV. Within 1.5 eV of the Fermi level it is lowest (0.000) at the upper end of that range.", "The remaining notes are on the crystal's structure and ground state.", "The magnetic order is undecided, since the lowest states are too close to rank with confidence.", "The electrons with a U may settle in several states, and this is the lowest that a search found in this cell.", "The ground state's Fermi level lies about 0.2 eV below a gap of about 2.7 eV, with 1 hole between them for every 12 atoms.", "The crystal comes out as a metal with its U, which suits insulators: a U favours moments, and an order of charges or orbitals that would open a gap can be missed."]}, "run_times": {"this_property": ["Our DFT code, r²SCAN+U+rVV10 single point with density of states (12 atoms, 196 k-points, 1,152-point k-mesh for the density of states, spin-polarised): 15 min on 16 vCPUs (Intel Xeon)."]}}